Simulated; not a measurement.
{"formula": "Rb2BaSnSe4", "space_group": "I-42m", "property": "electric field gradients and quadrupole couplings", "method": {"name": "r²SCAN+rVV10", "program": "dft", "known_error": "In our tests on 74 crystals, 83 quadrupole couplings of various elements lay typically 10% from the measured ones, and within 25% four times in five, though small ones can be far off."}, "notes": ["The gradients are for atoms at rest. Vzz is the tensor's principal value of largest size. A coupling is the size of eQVzz/h, for the isotope's tabulated quadrupole moment Q (Stone, IAEA, INDC(NDS)-0833, 2021).", "Spin–orbit coupling is left out, which can move the gradients at and beside Sn. In our tests it moved some heavy elements' by next to nothing, and Bi's in Bi₂Se₃ by over half.", "The remaining notes are on the crystal's structure and ground state.", "The gap in r²SCAN+rVV10 is typically 20 to 30% too narrow, by our tests."], "structure": {"cell": {"a": 8.153, "c": 7.858}, "sites": [["Rb", "4c", 0, 0.5, 0], ["Ba", "2a", 0, 0, 0], ["Sn", "2b", 0, 0, 0.5], ["Se", "8i", 0.1805, 0.1805, 0.3091]], "relaxed_in": "r²SCAN+rVV10", "starting_structure": "a calculated one, made by putting other elements into a structure from the Materials Project or the Crystallography Open Database and relaxing it with the learned potential PET-OMat"}, "values": {"sites": {"Rb": {"Vzz_1e21_V_per_m2": -6.29, "asymmetry": 0.2, "Vzz_axis": "at right angles to c", "isotope": "87Rb", "quadrupole_coupling_size_MHz": 20.3, "highest_NQR_line_MHz": 10.2}, "Ba": {"Vzz_1e21_V_per_m2": -14.0, "asymmetry": 0.0, "isotope": "137Ba", "quadrupole_coupling_size_MHz": 79.6, "highest_NQR_line_MHz": 39.8}, "Sn": {"Vzz_1e21_V_per_m2": -0.55, "asymmetry": 0.0}, "Se": {"Vzz_1e21_V_per_m2": 34.5, "asymmetry": 0.12}}}, "ground_state": {"method": "r²SCAN+rVV10", "program": "dft", "energy_above_hull_meV_per_atom": 10, "magnetic_order": "none"}, "run_times": {"this_property": ["r²SCAN+rVV10 single point with electric field gradients (8 atoms, 192 k-points): 41 s on 4 vCPUs (Intel Xeon)."]}}